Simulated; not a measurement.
{"formula": "VO2", "space_group": "P1", "property": "orbital make-up of the electronic states", "method": {"name": "r²SCAN+U (U = 1 eV on V), with Löwdin's projections of the states", "program": "our DFT code", "known_error": "In our tests on eleven compounds of Cr to Ni, VASP's U, which acts on other orbitals than our DFT code's, gave the d states 1 to 9 points more of the valence edge, in one made the lowest empty state another band's, and moved the d states' centre up by up to 0.4 eV and the anion's p down by up to 0.6 in the five where those were compared, while another choice of orbitals often changes a share by 10 to 60% of itself."}, "notes": ["Our DFT code projects the states on free atoms' orbitals, made orthogonal by Löwdin's method, and our own script averages over energy, so counts and shares are approximate.", "A shell's centre is the mean energy of the middle 80% of its filled states, over all its element's atoms, and its marks are the means around their 10% and 90% points. Its count includes its share of the bonds, so a formally empty shell has one too.", "What a shell has below the lowest energy that is counted, as in the 2s bands of N, O and F, is left out, so its count can be short.", "Energies are from the valence-band top, and states are counted down to −12 eV. A shell may have gaps between its marks, so its centre is a mean and needn't be a level. Weight in a distant band can pull a mark far out, and the centre too.", "The U lowers the filled states of the shell that it acts on and raises the empty ones, so these figures depend on its size.", "The shares of the highest filled and the lowest empty state are means over any states that are degenerate with them. Those within 0.3 eV can differ, since a flatter band nearby can outweigh that state.", "The rest of the states lies in shells that aren't named, such as most elements' outer s, or in no orbital, as between the atoms. Most metals' empty p shells aren't projected on, so their neighbours' counts and shares take in part of that weight.", "The remaining notes are on the crystal's structure and ground state.", "r²SCAN+U can choose the wrong magnetic order, or give one to a crystal that really has none.", "A U can give moments to a compound with one d electron that really has none, as it does the metal SrVO₃, and VO₂, whose ions really pair.", "With a U, an order of the d orbitals can distort a crystal far more than it really does."], "caution": "The crystal's structure or ground state is in some doubt; see the notes after the results.", "structure": {"cell": {"a": 4.527, "b": 7.328, "c": 7.349, "alpha": 60.96, "beta": 89.51, "gamma": 89.96}, "sites": [["V", "1a", 0, 0, 0], ["V", "1a", 0.0004, 0.6836, 0.8184], ["V", "1a", 0.4875, 0.601, 0.2102], ["V", "1a", 0.4916, 0.391, 0.688], ["V", "1a", 0.5051, 0.8527, 0.4249], ["V", "1a", 0.5069, 0.2873, 0.1165], ["V", "1a", 0.9883, 0.1641, 0.5202], ["O", "1a", 0.2331, 0.8999, 0.5714], ["O", "1a", 0.2362, 0.1947, 0.732], ["O", "1a", 0.2385, 0.7512, 0.0238], ["O", "1a", 0.2531, 0.0412, 0.1554], ["O", "1a", 0.2626, 0.4765, 0.8712], ["O", "1a", 0.2699, 0.3287, 0.296], ["O", "1a", 0.3213, 0.6066, 0.444], ["O", "1a", 0.7294, 0.2265, 0.9277], ["O", "1a", 0.7292, 0.813, 0.2033], ["O", "1a", 0.7349, 0.6551, 0.6425], ["O", "1a", 0.7393, 0.0944, 0.3472], ["O", "1a", 0.749, 0.5218, 0.0557], ["O", "1a", 0.7506, 0.363, 0.4919], ["O", "1a", 0.8374, 0.9432, 0.7805]], "relaxed_in": "r²SCAN+U (U = 1 eV on V)", "starting_structure": "a calculated one from the Open Quantum Materials Database"}, "values": {"filled_shells": {"V 3d": {"electrons_per_atom": 2.9, "centre_eV": -3.74, "lower_mark_eV": -6.3, "upper_mark_eV": -0.4}, "O 2p": {"electrons_per_atom": 4.9, "centre_eV": -4.18, "lower_mark_eV": -6.3, "upper_mark_eV": -2.2}}, "shares_within_0.3_eV_of_the_valence_band_top_percent": {"V 3d": 75, "O 2p": 23, "the rest": 2}, "shares_within_0.3_eV_of_the_conduction_band_bottom_percent": {"V 3d": 86, "O 2p": 12, "the rest": 2}, "shares_of_the_highest_filled_state_percent": {"V 3d": 75, "O 2p": 23, "the rest": 2}, "shares_of_the_lowest_empty_state_percent": {"V 3d": 88, "O 2p": 10, "the rest": 1}, "other_spins_edge_below_the_valence_band_top_eV": 1.77, "other_spins_edge_above_the_conduction_band_bottom_eV": 0.93, "top_and_bottom_have_opposite_spins": false}, "ground_state": {"method": "r²SCAN+U", "program": "our DFT code", "energy_above_hull_meV_per_atom": 33, "magnetic_order": "ferromagnetic"}, "notes_on_the_results": {"notes": ["The remaining notes are on the crystal's structure and ground state.", "The crystal's relaxation began in space group P3 with 21 atoms in the primitive cell, and didn't keep that symmetry.", "The crystal lies 33 meV per atom above another structure of this formula, one from our own calculations in space group P2_1/c.", "Another structure of this formula, a measured one (COD 3000344) in space group P2_1/c, lies 24 meV per atom below the crystal.", "The electrons with a U may settle in several states, and this is the lowest that a search found in this cell."]}, "run_times": {"this_property": ["Our DFT code, r²SCAN+U single point with density of states (21 atoms, 175 k-points, 972-point k-mesh for the density of states, spin-polarised): 6.0 min on 16 vCPUs (AMD EPYC)."]}}